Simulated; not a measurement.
{"formula": "Nd2CdGe2", "space_group": "P4/mbm", "property": "vacancy", "of": {"defect": "Nd vacancy", "charge": 0}, "method": {"name": "r²SCAN supercell, relaxed in a fixed cell", "program": "our DFT code", "known_error": "In 25 pure metals the vacancy's energy was 0.3 eV from the measured one on average and up to 1.1 eV off; no alloy or metallic compound was checked, and of magnetic compounds only two oxides, whose O vacancies were 0.3 and 0.9 eV too high."}, "notes": ["It is in a supercell of 60 atoms that repeats every 10.6 Å.", "Its cell was run without spin, so no moment was looked for.", "The 4f electrons of Nd are held in the core, so their moments are left out, and their number can't change beside a vacancy.", "In the compound the chemical potential of Nd is at most its element's, and wherever it is lower, the vacancy costs less by as much.", "The remaining notes are on the crystal's structure and ground state.", "Nd is calculated as trivalent, with its 4f electrons held in the core, so their moment and levels are left out. Its PAW file is pslibrary's, regenerated with an added f projector that was set by agreement with VASP."], "caution": "Some of these results are doubtful; see the notes after them.", "values": {"formation_energy_with_its_atom_put_in_its_element_eV": 3.82, "the_same_with_no_atom_moved_eV": 3.93, "element_as": "double hcp Nd (space group P6_3/mmc)", "change_of_net_moment_without_4f_moments_muB": null}, "structure": {"cell": {"a": 7.492, "c": 4.344}, "sites": [["Nd", "4g", 0.1799, 0.6799, 0], ["Cd", "2b", 0, 0, 0.5], ["Ge", "4h", 0.3815, 0.8815, 0.5]], "relaxed_in": "r²SCAN", "starting_structure": "a calculated one from the Materials Project"}, "ground_state": {"method": "r²SCAN", "program": "our DFT code", "energy_above_hull_meV_per_atom": 0, "magnetic_order_without_4f_moments": "none"}, "notes_on_the_results": {"notes": ["The energy with no atom moved is rough, since it adds the gain by relaxing as found on the relaxation's coarser k-points.", "Relaxing moves the nearest atoms: 6 Ge by 0.01 Å inwards on average; 4 Cd by 0.09 Å inwards.", "The final run's finer k-points lowered the vacancy's energy by 0.19 eV, which is included. A learned potential (PET-OMat) gave DFT its first guess, and found no other low minimum by pushing the atoms around this vacancy."]}, "run_times": {"this_property": ["The learned potential PET-OMat, relaxations of a supercell with a vacancy (59 atoms, 1 defect position): 29 s on 16 vCPUs (AMD EPYC).", "Our DFT code, r²SCAN relaxation in a fixed cell, 2 runs (18 k-points): 72 s (60 atoms, 4 steps) and 80 s (59 atoms, 5 steps) on 16 vCPUs (AMD EPYC).", "Our DFT code, r²SCAN single point, 2 runs (10 atoms): 14 s (108 k-points) and 25 s (576 k-points) on 4 vCPUs (AMD EPYC).", "Our DFT code, r²SCAN single point, 2 runs (59 atoms): 46 s (18 k-points) and 3.2 min (96 k-points) on 16 vCPUs (AMD EPYC).", "Together these used 1.9 vCPU-hours.", "Its runs, timed or not, include those on the perfect crystal, but not any shared ones behind its element's energy."]}}